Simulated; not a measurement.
{"material": "amorphous SiO₂/largely crystalline HfO₂ with an oxide layer of 75% Y and 25% Tl", "family": "dipole layers between amorphous silica and largely crystalline hafnia", "design": {"dopant": "Tl", "codopant": "Y", "share": 75}, "added_cations_1e14_per_cm2": {"Tl": 1.81, "Y": 5.44}, "method": "Learned potentials made this structure. NEP89 quenched the two films, and PET-MAD relaxed them, and then, with every mass set to 25 u, melted the middle of the stack at 5000 K, held it at 3200 K for 4.5 ps, cooled it to 1400 K in 9 ps and then to 100 K, and relaxed it. r²SCAN at 500 eV (PAW, Γ point, dipole correction) then relaxed it for up to 12 steps, towards 0.12 eV/Å. Atoms tagged 0 stayed where the potentials put them, and those tagged 2 moved as one body. The undoped stacks' and crystalline oxides' values were calculated beforehand in the DFT code, with the same PAW files. A threshold shift is the vacuum step of a blank, which is the same stack with a layer of HfO₂, less this stack's.", "check_against_measurements": "This method missed its check: for six elements, differences between mean shifts were 0.32 V off, where 0.25 was allowed and predicting no change gives 0.44. That supports a large change's direction, and not its size. The other quantities are unchecked. No measured shift was compared for Tl. Measured with Y alone, in other stacks: −0.14 V for 0.1 nm of its oxide, and −0.22 V for 0.7 nm (Zheng et al., IEEE Transactions on Electron Devices, 2022).", "limits": "There is no silicon channel, gate metal or fixed charge, and the layer was put at the interface by hand. The potentials have no explicit long-range electrostatics. PET-MAD's energies favour large dipoles more than r²SCAN's do, so it probably exaggerates differences between layers. The slab's free faces can set its gap. The melt's height is fixed by an assumed volume for each oxide, which the added thickness mostly repeats.", "note": "This is one small glass. Its step scatters from glass to glass by 0.6 to 1.2 V, depending on the layer, so only the mean of many is a prediction. A state's shares are as the DFT code divides it among the atoms, and another division would give other shares.", "zero_of_the_shifts": "The blank only adds HfO₂ to HfO₂, which should shift nothing, yet its vacuum step lies 0.26 ± 0.05 V from that of the stack with no layer, for an unknown cause. So the zero of these shifts is unsure by about that much, and those from the blank were mostly more negative than the measured ones.", "threshold_shift_of_all_cells_V": {"mean": -0.614, "standard_error": 0.071, "cells": 126, "mean_from_the_stack_with_no_layer": -0.345}, "r2SCAN": {"vacuum_step_hafnia_less_silica_eV": -2.404, "slab_gap_eV": 2.87, "highest_filled_state_shares": {"Si": 0.03, "O": 0.63, "Hf": 0.0, "Y": 0.01, "Tl": 0.33}, "lowest_empty_state_shares": {"Si": 0.0, "O": 0.4, "Hf": 0.59, "Y": 0.0, "Tl": 0.0}, "threshold_shift_V": 0.312, "largest_force_left_eV_per_angstrom": 0.072, "dopants": {"Tl": {"effective_coordination_number": 2.19, "oxygen_bond_angstrom": 2.511, "share_of_its_oxygens_on_Si": 1.0, "share_of_its_oxygens_on_Hf": 0.25}, "Y": {"effective_coordination_number": 5.65, "oxygen_bond_angstrom": 2.277, "share_of_its_oxygens_on_Si": 0.45, "share_of_its_oxygens_on_Hf": 0.66}}, "Si_O_Si_bridges": 41, "oxygens_on_one_Si": 14, "O_O_bonds": 0}, "structure_from_the_learned_potentials": {"cell_angstrom": [10.5, 10.5, 29.0], "elements": "Si O Si Si Si O O O O Si O O Si O O O O O Si O O Si O O Si Si O Si O Si O O O O Si O O Si O Si O O O Si Si O Si Si Si O Si O O O Si O O O O O O O O Si O O O O O Si O O O Hf Hf Hf Hf Hf Hf O Hf O Hf O O O O O Hf Hf O O O O Hf O O O Hf O O O O O Hf O O O O Hf Hf Hf Hf O O O O O O O O Hf O Hf O O O Hf O O O O Hf O O O O Hf O Hf O O Hf O O Y O O O Y Tl Y Tl Y Y O O O Y O O O", "tags": "111101100011101111100011001001100010010001111001001111000110010000110111121221211111212122211222211112121211212212112211112112211122112222221222111111111111111111", "positions_angstrom": [[0.26, 7.319, 10.97], [9.102, 3.529, 14.068], [6.22, 9.287, 10.99], [2.629, 7.883, 9.227], [8.864, 7.868, 6.243], [10.115, 1.847, 11.713], [1.798, 7.78, 10.63], [5.533, 2.681, 6.58], [7.373, 4.471, 5.94], [2.384, 2.802, 8.796], [3.009, 9.421, 12.797], [9.177, 3.665, 10.114], [7.685, 3.649, 13.211], [10.433, 10.126, 8.471], [5.324, 8.419, 12.121], [8.637, 1.172, 9.663], [9.562, 7.991, 10.054], [3.303, 1.59, 9.504], [8.189, 7.502, 9.325], [9.747, 3.645, 5.291], [7.304, 3.575, 8.384], [9.928, 2.061, 5.672], [7.834, 5.142, 12.606], [10.378, 7.629, 12.57], [4.35, 5.27, 8.7], [6.373, 3.944, 7.091], [3.283, 9.362, 9.204], [0.784, 9.171, 7.459], [3.167, 4.187, 8.581], [1.758, 3.73, 14.288], [1.285, 3.625, 12.663], [6.188, 0.344, 5.562], [8.029, 0.079, 7.407], [1.421, 7.861, 8.145], [1.131, 2.395, 11.582], [2.064, 2.247, 7.332], [4.922, 0.519, 7.914], [7.205, 10.235, 13.374], [10.311, 8.581, 6.322], [8.949, 4.845, 6.073], [3.718, 6.763, 8.78], [0.924, 2.736, 15.288], [0.511, 10.172, 13.853], [8.509, 4.524, 8.939], [4.137, 0.232, 9.272], [1.906, 10.106, 6.776], [2.13, 1.106, 6.199], [8.802, 2.27, 10.84], [5.07, 1.144, 6.414], [5.334, 5.141, 7.432], [4.505, 9.144, 13.36], [7.388, 10.102, 11.765], [5.246, 10.436, 10.414], [7.986, 5.922, 9.538], [7.746, 10.481, 5.801], [3.649, 1.097, 5.616], [9.071, 6.394, 5.568], [5.18, 4.95, 10.016], [7.632, 2.567, 11.92], [9.815, 1.931, 7.3], [0.899, 1.515, 5.201], [5.523, 10.48, 13.524], [9.45, 4.824, 7.63], [9.256, 0.728, 8.239], [8.181, 7.773, 7.728], [7.981, 8.925, 5.361], [1.081, 5.171, 14.633], [7.844, 0.962, 14.12], [8.751, 1.072, 5.084], [2.013, 0.076, 13.4], [6.883, 8.264, 9.949], [1.327, 2.893, 10.045], [10.298, 8.606, 18.801], [7.07, 9.134, 23.487], [3.577, 9.951, 16.337], [8.82, 6.55, 22.388], [5.318, 1.298, 22.385], [5.528, 7.671, 18.722], [5.318, 6.548, 22.389], [4.626, 9.337, 17.945], [7.167, 5.138, 19.744], [2.883, 0.6, 14.7], [8.93, 2.185, 18.453], [7.293, 8.907, 18.554], [1.817, 10.429, 23.856], [4.998, 1.321, 16.34], [0.073, 5.141, 21.909], [1.659, 6.329, 20.142], [0.069, 9.137, 23.488], [1.818, 6.548, 22.392], [0.065, 10.391, 21.904], [1.862, 1.033, 20.277], [8.688, 3.744, 19.671], [3.567, 10.386, 21.901], [0.069, 3.884, 23.49], [7.07, 2.411, 22.098], [1.816, 2.735, 23.913], [5.324, 9.006, 20.278], [1.666, 7.568, 18.384], [0.145, 1.027, 18.289], [8.891, 6.239, 20.258], [8.82, 7.986, 23.915], [6.323, 3.486, 14.062], [5.318, 10.427, 23.858], [6.919, 10.38, 19.78], [0.07, 7.667, 22.098], [0.184, 3.599, 18.106], [5.452, 6.292, 20.265], [8.817, 10.427, 23.862], [3.655, 10.139, 19.782], [8.82, 1.299, 22.387], [3.569, 9.134, 23.486], [0.252, 10.199, 19.817], [1.818, 7.988, 23.916], [3.415, 3.404, 18.04], [9.43, 9.537, 16.023], [7.071, 10.384, 21.902], [3.568, 7.66, 22.1], [2.029, 9.0, 19.813], [2.073, 8.824, 16.863], [3.645, 6.793, 18.308], [5.049, 2.123, 18.176], [0.068, 2.419, 22.095], [1.768, 2.393, 18.654], [1.718, 3.746, 20.087], [7.07, 7.661, 22.098], [8.816, 5.177, 23.859], [9.64, 8.475, 14.362], [8.845, 0.673, 20.169], [7.75, 8.813, 13.92], [5.319, 2.735, 23.912], [3.565, 5.134, 21.906], [0.063, 5.027, 19.719], [5.163, 1.125, 20.096], [7.066, 5.135, 21.904], [3.568, 2.412, 22.098], [5.317, 5.176, 23.862], [3.567, 3.883, 23.489], [8.82, 2.735, 23.915], [1.816, 1.3, 22.384], [7.031, 6.353, 18.098], [5.319, 7.986, 23.912], [7.069, 3.883, 23.487], [1.818, 5.178, 23.868], [4.387, 8.66, 14.901], [9.679, 1.284, 15.128], [5.747, 3.832, 19.083], [2.07, 1.234, 12.231], [9.385, 6.771, 15.372], [8.864, 7.808, 17.426], [5.224, 5.613, 12.075], [4.822, 2.006, 14.353], [4.947, 5.532, 15.223], [10.055, 4.547, 16.122], [10.022, 5.34, 12.848], [0.162, 6.172, 17.898], [3.349, 3.611, 14.39], [3.209, 0.861, 18.142], [3.615, 4.981, 19.64], [7.04, 1.364, 18.381], [0.192, 5.734, 10.895], [8.781, 2.675, 16.59]]}, "structure_after_r2SCAN": {"cell_angstrom": [10.5, 10.5, 29.0], "elements": "Si O Si Si Si O O O O Si O O Si O O O O O Si O O Si O O Si Si O Si O Si O O O O Si O O Si O Si O O O Si Si O Si Si Si O Si O O O Si O O O O O O O O Si O O O O O Si O O O Hf Hf Hf Hf Hf Hf O Hf O Hf O O O O O Hf Hf O O O O Hf O O O Hf O O O O O Hf O O O O Hf Hf Hf Hf O O O O O O O O Hf O Hf O O O Hf O O O O Hf O O O O Hf O Hf O O Hf O O Y O O O Y Tl Y Tl Y Y O O O Y O O O", "tags": "111101100011101111100011001001100010010001111001001111000110010000110111121221211111212122211222211112121211212212112211112112211122112222221222111111111111111111", "positions_angstrom": [[0.317, 7.308, 10.903], [9.261, 3.498, 14.016], [6.29, 9.301, 10.934], [2.651, 7.901, 9.204], [8.864, 7.868, 6.243], [10.141, 1.81, 11.719], [1.84, 7.82, 10.615], [5.533, 2.681, 6.58], [7.373, 4.471, 5.94], [2.384, 2.802, 8.796], [3.145, 9.354, 12.741], [9.195, 3.664, 10.121], [7.822, 3.668, 13.213], [10.433, 10.126, 8.471], [5.448, 8.384, 12.057], [8.647, 1.178, 9.665], [9.595, 7.975, 10.029], [3.333, 1.612, 9.522], [8.218, 7.488, 9.309], [9.747, 3.645, 5.291], [7.304, 3.575, 8.384], [9.928, 2.061, 5.672], [7.986, 5.148, 12.591], [10.464, 7.582, 12.51], [4.35, 5.27, 8.7], [6.373, 3.944, 7.091], [3.303, 9.38, 9.196], [0.784, 9.171, 7.459], [3.167, 4.187, 8.581], [1.935, 3.671, 14.171], [1.402, 3.554, 12.576], [6.188, 0.344, 5.562], [8.029, 0.079, 7.407], [1.421, 7.861, 8.145], [1.169, 2.309, 11.535], [2.064, 2.247, 7.332], [4.922, 0.519, 7.914], [7.33, 10.172, 13.32], [10.311, 8.581, 6.322], [8.949, 4.845, 6.073], [3.718, 6.763, 8.78], [1.121, 2.673, 15.182], [0.671, 10.081, 13.811], [8.516, 4.516, 8.939], [4.157, 0.248, 9.277], [1.906, 10.106, 6.776], [2.13, 1.106, 6.199], [8.831, 2.266, 10.843], [5.07, 1.144, 6.414], [5.334, 5.141, 7.432], [4.644, 9.089, 13.3], [7.479, 10.088, 11.707], [5.286, 10.446, 10.407], [7.996, 5.914, 9.549], [7.746, 10.481, 5.801], [3.649, 1.097, 5.616], [9.071, 6.394, 5.568], [5.169, 4.951, 10.025], [7.675, 2.573, 11.94], [9.815, 1.931, 7.3], [0.899, 1.515, 5.201], [5.652, 10.427, 13.481], [9.45, 4.824, 7.63], [9.256, 0.728, 8.239], [8.181, 7.773, 7.728], [7.981, 8.925, 5.361], [1.274, 5.117, 14.523], [7.988, 0.89, 14.062], [8.751, 1.072, 5.084], [2.159, 0.009, 13.341], [6.92, 8.279, 9.888], [1.292, 2.827, 10.004], [10.59, 8.54, 18.69], [7.372, 9.044, 23.349], [3.817, 9.926, 16.236], [9.122, 6.46, 22.25], [5.619, 1.208, 22.248], [5.81, 7.609, 18.591], [5.62, 6.458, 22.251], [4.919, 9.289, 17.818], [7.448, 5.069, 19.607], [3.067, 0.546, 14.613], [9.222, 2.111, 18.343], [7.573, 8.832, 18.441], [2.118, 10.339, 23.719], [5.244, 1.288, 16.202], [0.375, 5.052, 21.771], [1.954, 6.258, 20.018], [0.371, 9.047, 23.35], [2.12, 6.458, 22.255], [0.367, 10.301, 21.766], [2.161, 0.969, 20.14], [8.976, 3.682, 19.544], [3.868, 10.296, 21.764], [0.371, 3.795, 23.352], [7.372, 2.322, 21.96], [2.118, 2.645, 23.775], [5.609, 8.932, 20.152], [1.943, 7.502, 18.267], [0.438, 0.958, 18.151], [9.185, 6.177, 20.118], [9.122, 7.896, 23.777], [6.505, 3.528, 14.132], [5.62, 10.337, 23.72], [7.205, 10.309, 19.642], [0.372, 7.577, 21.96], [0.455, 3.532, 17.984], [5.746, 6.225, 20.134], [9.118, 10.338, 23.724], [3.947, 10.072, 19.646], [9.122, 1.209, 22.25], [3.871, 9.045, 23.348], [0.553, 10.136, 19.676], [2.12, 7.898, 23.778], [3.704, 3.341, 17.912], [9.597, 9.474, 15.95], [7.372, 10.295, 21.764], [3.87, 7.571, 21.962], [2.326, 8.94, 19.68], [2.334, 8.788, 16.772], [3.926, 6.739, 18.19], [5.342, 2.059, 18.038], [0.37, 2.329, 21.957], [2.054, 2.34, 18.511], [2.009, 3.677, 19.952], [7.371, 7.571, 21.961], [9.117, 5.087, 23.722], [9.764, 8.415, 14.28], [9.138, 0.6, 20.039], [7.866, 8.746, 13.855], [5.62, 2.645, 23.774], [3.867, 5.044, 21.768], [0.351, 4.959, 19.583], [5.448, 1.056, 19.962], [7.368, 5.045, 21.766], [3.87, 2.322, 21.961], [5.618, 5.086, 23.724], [3.869, 3.793, 23.352], [9.122, 2.646, 23.777], [2.118, 1.21, 22.246], [7.313, 6.276, 17.968], [5.621, 7.896, 23.775], [7.371, 3.793, 23.35], [2.12, 5.088, 23.731], [4.565, 8.575, 14.828], [9.853, 1.233, 15.007], [6.042, 3.765, 18.949], [2.119, 1.143, 12.158], [9.585, 6.708, 15.289], [9.133, 7.723, 17.339], [5.323, 5.62, 12.055], [5.036, 2.006, 14.228], [5.106, 5.594, 15.189], [10.265, 4.496, 16.01], [10.175, 5.294, 12.76], [0.449, 6.104, 17.776], [3.524, 3.551, 14.23], [3.489, 0.801, 18.009], [3.907, 4.915, 19.496], [7.325, 1.288, 18.257], [0.295, 5.725, 10.804], [9.016, 2.616, 16.504]]}, "run_times": ["melt and quench of 2 cells with the learned potential PET-MAD, 64 runs (162 atoms): 1,993 to 5,493 s each on 4 vCPUs (AMD EPYC, Intel Xeon).", "r²SCAN relaxation, 126 runs (162 atoms): 98 to 1,571 s each on 16 vCPUs (AMD EPYC, Intel Xeon).", "HSE06 single point, 3 runs (162 atoms): 834 to 1,563 s each on 16 vCPUs (Intel Xeon)."]}